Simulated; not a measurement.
{"formula": "CsAgB2Br8", "space_group": "P-3", "property": "band gap", "method": {"name": "HSE06, without phonons or spin–orbit coupling, but for the values that name the coupling", "program": "dft"}, "values": {"band_gap_eV": 4.65, "gap_type": "indirect", "valence_top_at": "L", "conduction_bottom_at": "Γ", "least_direct_gap_eV": 4.82, "least_direct_gap_at": "Γ", "band_gap_with_spin_orbit_eV": 4.63}, "structure": {"cell": {"a": 6.418, "c": 9.384}, "sites": [["Cs", "1a", 0, 0, 0], ["Ag", "1b", 0, 0, 0.5], ["B", "2d", "1/3", "2/3", 0.2497], ["Br", "2d", "1/3", "2/3", 0.0348], ["Br", "6g", 0.0255, 0.375, 0.3193]], "relaxed_in": "r²SCAN+rVV10", "starting_structure": "a calculated one from the Alexandria database"}, "ground_state": {"method": "r²SCAN+rVV10", "program": "dft", "energy_above_hull_meV_per_atom": 10, "band_gap_eV": 3.78, "magnetic_order": "none"}, "notes_on_the_results": {"notes": ["The gap with spin–orbit coupling is HSE06's, less the 0.02 eV that the coupling takes from the gap in r²SCAN on this structure."], "on_the_method": {"known_error": "In our tests on ten ionic halides to which it gave 4 to 6 eV, HSE06 was 1.1 to 2.6 eV narrower than the measured band gap."}}, "run_times": {"this_property": ["HSE06 single point with band energies (12 atoms, 18 k-points, bands at 2 k-points): 10 s on 16 vCPUs (AMD EPYC).", "r²SCAN single point, 2 runs (12 atoms): 10 s (24 k-points) and 21 s (150 k-points) on 4 vCPUs (Intel Xeon).", "r²SCAN single point with band energies, 2 runs (12 atoms, 24 k-points): 11 s (bands at 11 k-points) and 22 s (bands at 39 k-points) on 4 vCPUs (Intel Xeon).", "r²SCAN+SOC single point with band energies (12 atoms, 24 k-points, with a search for the band edges over many further k-points): 12 s on 16 vCPUs (Intel Xeon).", "Together these used 10 vCPU-minutes.", "Of these, the runs added for a study of the band edges with spin–orbit coupling (methods run: r²SCAN, r²SCAN+SOC) used 7.5 vCPU-minutes.", "A calculation may also rest on runs that weren't added for it."]}}